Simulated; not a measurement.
{"material": "amorphous SiO₂/largely crystalline HfO₂ with an oxide layer of U", "family": "dipole layers between amorphous silica and largely crystalline hafnia", "design": {"dopant": "U", "codopant": null, "share": 50}, "added_cations_1e14_per_cm2": {"U": 7.26}, "method": "Learned potentials made this structure. NEP89 quenched the two films, and PET-MAD relaxed them, and then, with every mass set to 25 u, melted the middle of the stack at 5000 K, held it at 3200 K for 4.5 ps, cooled it to 1400 K in 9 ps and then to 100 K, and relaxed it. r²SCAN at 500 eV (PAW, Γ point, dipole correction) then relaxed it for up to 12 steps, towards 0.12 eV/Å. Atoms tagged 0 stayed where the potentials put them, and those tagged 2 moved as one body. The undoped stacks' and crystalline oxides' values were calculated beforehand in the DFT code, with the same PAW files. A threshold shift is the vacuum step of a blank, which is the same stack with a layer of HfO₂, less this stack's.", "check_against_measurements": "This method missed its check: for six elements, differences between mean shifts were 0.32 V off, where 0.25 was allowed and predicting no change gives 0.44. That supports a large change's direction, and not its size. The other quantities are unchecked. No measured shift was compared for U.", "limits": "There is no silicon channel, gate metal or fixed charge, and the layer was put at the interface by hand. The potentials have no explicit long-range electrostatics. PET-MAD's energies favour large dipoles more than r²SCAN's do, so it probably exaggerates differences between layers. The slab's free faces can set its gap. The melt's height is fixed by an assumed volume for each oxide, which the added thickness mostly repeats.", "note": "This is one small glass. Its step scatters from glass to glass by 0.6 to 1.2 V, depending on the layer, so only the mean of many is a prediction. A state's shares are as the DFT code divides it among the atoms, and another division would give other shares.", "zero_of_the_shifts": "The blank only adds HfO₂ to HfO₂, which should shift nothing, yet its vacuum step lies 0.26 ± 0.05 V from that of the stack with no layer, for an unknown cause. So the zero of these shifts is unsure by about that much, and those from the blank were mostly more negative than the measured ones.", "threshold_shift_of_all_cells_V": {"mean": -0.264, "standard_error": 0.067, "cells": 119, "mean_from_the_stack_with_no_layer": -0.005}, "left_out_of_the_mean_because": "the gap was under 0.2 eV", "r2SCAN": {"vacuum_step_hafnia_less_silica_eV": 0.375, "slab_gap_eV": 0.131, "highest_filled_state_shares": {"Si": 0.0, "O": 0.96, "Hf": 0.04, "U": 0.0}, "lowest_empty_state_shares": {"Si": 0.0, "O": 0.1, "Hf": 0.0, "U": 0.9}, "threshold_shift_V": -1.768, "largest_force_left_eV_per_angstrom": 0.116, "dopants": {"U": {"effective_coordination_number": 4.01, "oxygen_bond_angstrom": 1.971, "share_of_its_oxygens_on_Si": 0.28, "share_of_its_oxygens_on_Hf": 0.38}}, "Si_O_Si_bridges": 40, "oxygens_on_one_Si": 16, "O_O_bonds": 0}, "structure_from_the_learned_potentials": {"cell_angstrom": [10.5, 10.5, 31.0], "elements": "Si O O O O O O O O O Si Si O Si O O O O O Si O O Si Si Si O O Si O O O O O Si Si Si Si O O O Si O Si O O Si O Si O O O O O O O Si Si O O Si O Si Si O O Si O O O O O Si Hf Hf O Hf Hf O O O Hf O Hf O O O O O O O O O O O Hf Hf O O O O O O O O O O O Hf O O O Hf O Hf Hf O Hf O O Hf O Hf Hf O O Hf O O Hf O O Hf Hf O Hf O O O Hf O Hf O O Hf U U O O U O O O O O U O O U O O O O O O O O O O O O U O O U O U", "tags": "01001000000011111010000110011010001111010101011010101011001001100001111011121212221222222221112211222112122112121211121212221112211121211112122111111111111111111111111111111111", "positions_angstrom": [[1.001, 0.464, 6.444], [7.948, 8.418, 13.221], [0.733, 9.462, 5.818], [10.414, 1.648, 6.103], [2.005, 2.343, 11.74], [9.079, 9.995, 8.782], [3.467, 5.588, 7.657], [7.79, 6.24, 5.456], [2.524, 7.428, 5.831], [0.857, 7.606, 7.769], [3.625, 1.691, 6.908], [9.263, 5.832, 6.039], [9.66, 3.774, 17.296], [3.509, 9.029, 11.374], [6.543, 2.607, 12.605], [6.31, 5.279, 11.952], [3.658, 4.158, 11.935], [1.061, 4.887, 8.006], [4.52, 8.703, 12.59], [0.24, 6.236, 8.399], [2.949, 3.075, 7.395], [9.174, 3.035, 8.136], [0.988, 7.881, 6.167], [7.012, 5.943, 10.63], [2.121, 3.954, 11.355], [4.939, 6.402, 5.508], [7.831, 2.153, 6.078], [3.67, 1.625, 19.944], [0.354, 6.501, 9.986], [4.55, 7.909, 7.589], [4.774, 1.526, 10.588], [6.599, 3.22, 8.136], [0.977, 0.293, 8.05], [2.572, 4.368, 8.269], [8.084, 2.36, 12.021], [0.077, 10.34, 9.287], [0.851, 7.827, 10.791], [7.744, 9.199, 10.703], [10.41, 6.859, 5.447], [4.14, 0.93, 13.568], [3.802, 6.824, 6.624], [8.014, 2.368, 10.391], [9.294, 2.764, 6.512], [7.743, 4.846, 9.725], [5.089, 1.95, 6.24], [1.319, 0.842, 11.761], [2.545, 4.071, 9.818], [7.906, 3.385, 9.113], [7.651, 8.254, 15.834], [3.947, 0.714, 8.142], [2.415, 7.774, 11.272], [9.305, 6.053, 7.663], [0.845, 9.049, 9.785], [6.349, 5.993, 7.618], [8.704, 1.079, 12.727], [1.751, 0.023, 17.999], [7.565, 9.588, 9.112], [6.233, 4.165, 5.682], [10.199, 8.231, 11.888], [6.339, 5.727, 6.012], [6.504, 0.295, 8.886], [4.911, 0.393, 9.422], [8.552, 8.235, 11.758], [2.498, 0.951, 5.997], [7.126, 8.416, 8.093], [6.422, 2.822, 6.549], [9.533, 4.225, 5.787], [8.262, 6.76, 11.192], [5.903, 6.882, 9.89], [9.769, 7.41, 17.704], [4.423, 9.442, 10.054], [5.906, 7.376, 8.324], [3.399, 4.806, 15.377], [1.817, 3.602, 21.174], [0.262, 6.331, 15.142], [8.914, 7.114, 25.125], [4.458, 8.185, 20.451], [1.91, 8.369, 23.54], [3.126, 3.023, 19.294], [1.913, 0.394, 23.735], [3.663, 9.781, 24.024], [5.413, 8.369, 23.542], [8.936, 3.401, 21.151], [0.166, 5.965, 25.548], [3.663, 3.158, 25.495], [8.913, 5.642, 23.738], [0.163, 8.404, 25.497], [5.411, 3.118, 23.539], [7.159, 3.157, 25.494], [7.162, 8.407, 25.5], [3.664, 0.718, 25.549], [5.644, 6.819, 21.141], [10.142, 2.753, 14.571], [1.785, 7.044, 17.61], [3.663, 4.53, 24.024], [0.163, 9.779, 24.026], [8.648, 5.717, 14.125], [9.969, 7.098, 20.635], [0.164, 3.156, 25.493], [7.162, 0.717, 25.553], [1.913, 3.119, 23.539], [4.798, 1.52, 16.193], [0.148, 4.346, 21.937], [3.664, 5.967, 25.551], [2.567, 1.557, 21.196], [8.912, 8.369, 23.542], [5.415, 0.393, 23.734], [10.481, 4.562, 13.748], [5.483, 9.406, 19.42], [5.412, 5.644, 23.735], [10.007, 9.397, 15.103], [7.162, 9.78, 24.028], [4.882, 4.726, 16.874], [1.914, 7.114, 25.122], [5.529, 4.916, 21.331], [4.143, 6.977, 18.64], [3.581, 7.974, 16.929], [8.912, 0.393, 23.739], [8.074, 1.723, 20.798], [5.414, 1.865, 25.122], [8.224, 1.088, 15.735], [8.913, 1.865, 25.124], [5.412, 7.115, 25.124], [7.161, 5.968, 25.548], [7.248, 3.731, 15.387], [6.95, 0.194, 20.204], [5.936, 6.646, 14.289], [0.164, 0.717, 25.549], [1.914, 1.866, 25.122], [7.791, 5.869, 16.994], [0.116, 9.738, 21.872], [3.773, 4.906, 18.486], [7.162, 4.53, 24.024], [4.823, 3.875, 14.172], [0.164, 4.53, 24.023], [0.869, 9.695, 19.098], [7.175, 9.626, 21.896], [6.964, 2.395, 17.96], [8.96, 8.701, 21.423], [1.916, 5.644, 23.732], [0.827, 3.264, 18.067], [3.659, 8.408, 25.494], [8.912, 3.119, 23.54], [1.889, 9.992, 20.989], [4.345, 2.373, 12.548], [9.24, 7.333, 15.627], [3.404, 6.779, 15.407], [7.317, 4.412, 21.945], [5.975, 8.546, 14.2], [8.748, 3.746, 12.592], [8.365, 4.442, 19.538], [2.322, 8.037, 20.341], [0.295, 2.788, 19.954], [1.688, 5.086, 19.541], [9.79, 0.809, 14.667], [2.389, 9.569, 16.889], [3.021, 0.368, 19.065], [7.468, 4.194, 17.711], [2.565, 10.351, 11.543], [5.122, 9.025, 16.218], [0.854, 4.718, 11.915], [3.596, 4.493, 21.782], [1.867, 4.232, 14.286], [5.218, 1.483, 20.167], [3.681, 9.608, 21.766], [0.221, 0.862, 10.56], [7.36, 10.257, 17.796], [5.505, 4.5, 19.425], [2.344, 4.26, 17.044], [1.073, 1.356, 17.386], [0.699, 7.177, 19.128], [6.339, 10.338, 14.394], [8.564, 9.566, 19.798], [6.16, 0.545, 16.764], [0.802, 0.571, 13.252], [6.874, 4.614, 13.782]]}, "structure_after_r2SCAN": {"cell_angstrom": [10.5, 10.5, 31.0], "elements": "Si O O O O O O O O O Si Si O Si O O O O O Si O O Si Si Si O O Si O O O O O Si Si Si Si O O O Si O Si O O Si O Si O O O O O O O Si Si O O Si O Si Si O O Si O O O O O Si Hf Hf O Hf Hf O O O Hf O Hf O O O O O O O O O O O Hf Hf O O O O O O O O O O O Hf O O O Hf O Hf Hf O Hf O O Hf O Hf Hf O O Hf O O Hf O O Hf Hf O Hf O O O Hf O Hf O O Hf U U O O U O O O O O U O O U O O O O O O O O O O O O U O O U O U", "tags": "01001000000011111010000110011010001111010101011010101011001001100001111011121212221222222221112211222112122112121211121212221112211121211112122111111111111111111111111111111111", "positions_angstrom": [[1.001, 0.464, 6.444], [7.9, 8.424, 13.212], [0.733, 9.462, 5.818], [10.414, 1.648, 6.103], [2.024, 2.363, 11.77], [9.079, 9.995, 8.782], [3.467, 5.588, 7.657], [7.79, 6.24, 5.456], [2.524, 7.428, 5.831], [0.857, 7.606, 7.769], [3.625, 1.691, 6.908], [9.263, 5.832, 6.039], [9.639, 3.845, 17.348], [3.513, 9.045, 11.365], [6.555, 2.589, 12.618], [6.298, 5.24, 11.935], [3.653, 4.202, 11.928], [1.061, 4.887, 8.006], [4.514, 8.738, 12.588], [0.24, 6.236, 8.399], [2.949, 3.075, 7.395], [9.174, 3.035, 8.136], [0.988, 7.881, 6.167], [7.004, 5.932, 10.63], [2.12, 3.969, 11.354], [4.939, 6.402, 5.508], [7.831, 2.153, 6.078], [3.672, 1.677, 19.965], [0.351, 6.51, 9.986], [4.55, 7.909, 7.589], [4.796, 1.546, 10.584], [6.599, 3.22, 8.136], [0.977, 0.293, 8.05], [2.572, 4.368, 8.269], [8.102, 2.376, 12.036], [0.074, 10.352, 9.289], [0.839, 7.834, 10.8], [7.739, 9.201, 10.699], [10.41, 6.859, 5.447], [4.108, 0.993, 13.549], [3.802, 6.824, 6.624], [8.028, 2.384, 10.403], [9.294, 2.764, 6.512], [7.745, 4.852, 9.713], [5.089, 1.95, 6.24], [1.344, 0.858, 11.748], [2.543, 4.047, 9.814], [7.906, 3.385, 9.113], [7.638, 8.287, 15.826], [3.947, 0.714, 8.142], [2.408, 7.8, 11.274], [9.305, 6.053, 7.663], [0.823, 9.056, 9.795], [6.349, 5.993, 7.618], [8.742, 1.099, 12.747], [1.758, 0.071, 18.037], [7.565, 9.588, 9.112], [6.233, 4.165, 5.682], [10.179, 8.226, 11.897], [6.339, 5.727, 6.012], [6.504, 0.295, 8.886], [4.916, 0.401, 9.419], [8.534, 8.233, 11.756], [2.498, 0.951, 5.997], [7.126, 8.416, 8.093], [6.422, 2.822, 6.549], [9.533, 4.225, 5.787], [8.241, 6.758, 11.201], [5.897, 6.878, 9.888], [9.785, 7.459, 17.643], [4.44, 9.449, 10.051], [5.906, 7.376, 8.324], [3.43, 4.864, 15.424], [1.819, 3.624, 21.262], [0.268, 6.323, 15.186], [8.911, 7.192, 25.121], [4.487, 8.222, 20.513], [1.908, 8.446, 23.537], [3.105, 3.07, 19.314], [1.911, 0.471, 23.731], [3.66, 9.858, 24.02], [5.41, 8.446, 23.539], [8.937, 3.41, 21.243], [0.164, 6.042, 25.544], [3.66, 3.235, 25.492], [8.911, 5.719, 23.735], [0.16, 8.482, 25.493], [5.409, 3.195, 23.535], [7.156, 3.234, 25.491], [7.16, 8.484, 25.496], [3.662, 0.795, 25.545], [5.666, 6.818, 21.123], [10.219, 2.779, 14.598], [1.793, 7.168, 17.648], [3.661, 4.607, 24.02], [0.16, 9.857, 24.023], [8.648, 5.733, 14.142], [9.987, 7.132, 20.609], [0.161, 3.234, 25.49], [7.16, 0.795, 25.55], [1.911, 3.197, 23.535], [4.861, 1.65, 16.12], [0.148, 4.42, 21.935], [3.661, 6.044, 25.548], [2.591, 1.602, 21.235], [8.91, 8.446, 23.539], [5.412, 0.47, 23.731], [10.537, 4.593, 13.784], [5.469, 9.428, 19.427], [5.409, 5.721, 23.732], [9.985, 9.422, 15.097], [7.16, 9.857, 24.025], [4.907, 4.742, 16.879], [1.912, 7.191, 25.119], [5.528, 4.93, 21.369], [4.146, 7.003, 18.668], [3.628, 8.049, 16.999], [8.91, 0.47, 23.736], [8.088, 1.745, 20.821], [5.411, 1.942, 25.119], [8.233, 1.104, 15.67], [8.91, 1.942, 25.12], [5.41, 7.192, 25.121], [7.159, 6.045, 25.545], [7.265, 3.752, 15.388], [6.967, 0.224, 20.198], [5.907, 6.653, 14.281], [0.161, 0.794, 25.546], [1.912, 1.944, 25.118], [7.789, 5.933, 16.982], [0.096, 9.801, 21.853], [3.805, 4.93, 18.512], [7.159, 4.608, 24.02], [4.856, 3.891, 14.145], [0.162, 4.607, 24.02], [0.874, 9.695, 19.104], [7.167, 9.676, 21.877], [6.975, 2.406, 17.956], [8.953, 8.746, 21.43], [1.913, 5.722, 23.728], [0.829, 3.337, 18.134], [3.656, 8.485, 25.49], [8.91, 3.196, 23.536], [1.9, 10.047, 21.044], [4.377, 2.42, 12.524], [9.23, 7.337, 15.68], [3.431, 6.838, 15.499], [7.339, 4.475, 21.927], [5.96, 8.565, 14.213], [8.748, 3.765, 12.624], [8.366, 4.447, 19.549], [2.334, 8.069, 20.372], [0.308, 2.824, 19.998], [1.638, 5.138, 19.477], [9.837, 0.826, 14.652], [2.454, 9.659, 16.916], [3.003, 0.414, 19.115], [7.485, 4.249, 17.766], [2.592, 10.386, 11.504], [5.151, 9.093, 16.181], [0.85, 4.727, 11.918], [3.571, 4.569, 21.758], [1.926, 4.291, 14.268], [5.228, 1.54, 20.126], [3.692, 9.661, 21.776], [0.242, 0.888, 10.55], [7.326, 10.278, 17.757], [5.53, 4.52, 19.441], [2.361, 4.314, 17.044], [1.08, 1.415, 17.447], [0.75, 7.22, 19.174], [6.319, 10.358, 14.332], [8.567, 9.585, 19.783], [6.197, 0.65, 16.714], [0.834, 0.552, 13.236], [6.891, 4.648, 13.801]]}, "run_times": ["melt and quench of 2 cells with the learned potential PET-MAD, 64 runs (176 atoms): 2,322 to 5,152 s each on 4 vCPUs (AMD EPYC, Intel Xeon).", "r²SCAN relaxation, 127 runs (176 atoms): 468 to 9,899 s each on 16 vCPUs (AMD EPYC, Intel Xeon).", "HSE06 single point, 4 runs (176 atoms): 691 to 1,403 s each on 16 vCPUs (AMD EPYC, Intel Xeon)."]}